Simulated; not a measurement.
{"formula": "VMo7", "space_group": "R-3m", "property": "Bader charges", "method": {"name": "r²SCAN, with Bader's analysis of the density", "program": "our DFT code", "known_error": "In our tests on over 100 crystals, our DFT code's and VASP's mean charges of an element differed by 0.01 e in the median, and by about 0.3 e at most, in perchlorates, where our DFT code's match a calculation with all the electrons."}, "notes": ["Sites are numbered by element in the order of the structure's list, and are given only where an element's atoms differ by 0.05 e or more.", "A Bader charge is not an oxidation state: in a salt it's usually smaller, and in an alloy it also counts how the atoms share the space.", "Our own script averages the atoms' charges, and gives any maximum of the density on a bond between two like atoms of a non-metal or metalloid to those atoms.", "Electrons between the atoms, as in an electride, count as an atom's unless the density has a maximum there."], "structure": {"cell": {"a": 8.848, "c": 10.847}, "sites": [["V", "6c", 0, 0, 0.1248], ["Mo", "6c", 0, 0, 0.3742], ["Mo", "18h", 0.1659, 0.8341, 0.2081], ["Mo", "18h", 0.1657, 0.8343, 0.958]], "relaxed_in": "r²SCAN", "starting_structure": "a calculated one from the Alexandria database"}, "values": {"mean_charges_e": {"V": 0.71, "Mo": -0.1}, "charges_of_unlike_sites_e": {"Mo1": -0.06, "Mo2": -0.08, "Mo3": -0.14}, "mean_basin_volumes_Å3": {"V": 11.0, "Mo": 15.9}}, "ground_state": {"method": "r²SCAN", "program": "our DFT code", "energy_above_hull_meV_per_atom": 1, "magnetic_order": "none"}, "run_times": {"this_property": ["Our DFT code, r²SCAN single point with Bader charges (16 atoms, 500 k-points): 17 s on 16 vCPUs (AMD EPYC)."]}}